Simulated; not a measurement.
{"formula": "CaIn2P2", "space_group": "P6_3/mmc", "property": "point defect", "of": {"defect": "interstitial H"}, "method": {"name": "DD-RSH-CAM supercell at one k-point, with the atoms held where r²SCAN left them after a search in PBEsol, and corrected for its size", "program": "VASP 6.6.1, with our DFT code for the band gap and the permittivities, and pydefect 0.10.1 for the correction", "known_error": "Hydrogen's levels were 0.13 eV from measured ones on average in eight semiconductors."}, "notes": ["Charges from +1 to −1 were calculated, in a supercell of 70 atoms whose images lie 10.7 Å apart. There, at one mean-value k-point, away from Γ, VASP relaxed twelve defect structures with PBEsol, and then, with r²SCAN, the best at each charge that the defect held. A relaxation stops, often at its first step in the second functional, once it is predicted to gain under 4 meV more in the first or 8 meV in the second, and that gain is counted. One that runs out of steps may have up to 50 meV left. The size correction (after Kumagai and Oba) uses a static permittivity of 15.9 to 19.5 by axis.", "Only its likeliest places were calculated, so a lower one may have been missed. Only the nearest neighbours are listed, so longer bonds may be left out."], "caution": "Some of these results are doubtful; see the notes after them.", "values": {"host_band_gap_eV": 1.18}, "structure": {"cell": {"a": 4.048, "c": 17.479}, "sites": [["Ca", "2a", 0, 0, 0], ["In", "4f", "1/3", "2/3", 0.1701], ["P", "4f", "1/3", "2/3", 0.6027]], "relaxed_in": "r²SCAN", "starting_structure": "a measured one from the Crystallography Open Database"}, "ground_state": {"method": "r²SCAN", "program": "our DFT code", "energy_above_hull_meV_per_atom": 0, "magnetic_order": "none"}, "notes_on_the_results": {"notes": ["VASP then ran DD-RSH-CAM on two of the defect's structures and on the perfect cell, with the atoms held. Those are the states that were stable in r²SCAN or might become so, and the hybrid hasn't tested any other charge. The valence-band top is the perfect cell's highest level, moved by r²SCAN's step from its k-point to the true top, and the gap of 1.2 eV is DD-RSH-CAM's by our DFT code. DD-RSH-CAM's share of exact exchange falls from 100% at short range to 10% at long range, which is the inverse of the crystal's electronic permittivity, and is half way between at 0.4 Å.", "As the Fermi level rises through the gap, the defect's charge seems to go from +1 to −1. (+1/−1) isn't settled: at a charge of 0, the search for a trapped hole found only one that has at most a quarter of its orbital on any one atom, and whose depth this method can't give. Whatever that state's energy, the charges +1 and −1 cross 0.54 eV above the valence-band top and 0.64 eV below the conduction-band bottom, so the acceptor level is at least that deep. The charge of +1 may not be stable at all, since the state at a charge of 0 may lie lower.", "Counting from the valence-band top, the study from r²SCAN's energies, in HSE06's gap of 1.1 eV, has (+1/−1) unsettled at 0.46 eV.", "At a charge of +1, it has 1 P at 1.47 Å. At a charge of −1, it has 3 In at 2.12 to 2.39 Å.", "The remaining notes are on the crystal's structure and ground state.", "At its size, the gap in r²SCAN is typically 20 to 40% too narrow, by our tests, and can be under half the real one."]}, "run_times": {"this_property": ["Our DFT code, r²SCAN DFPT permittivity and Born charges with their ground state (10 atoms, 128 k-points, further k-points of its own for the field's response): 34 s on 16 vCPUs (AMD EPYC).", "Our DFT code, RPA@r²SCAN dielectric matrix at one q-point with its ground state (10 atoms, 4 k-points, 1,035 empty bands, 150 eV screening cutoff): 17 s on 16 vCPUs (AMD EPYC).", "Our DFT code, DD-RSH-CAM single point (10 atoms, 98 k-points): 57 s on 16 vCPUs (AMD EPYC).", "Our DFT code, DD-RSH-CAM's screened stand-in single point with band energies (10 atoms, 98 k-points, bands at 3 k-points): 91 s on 16 vCPUs (AMD EPYC).", "Our DFT code, r²SCAN single point (10 atoms, 72 k-points): 11 s on 4 vCPUs (Intel Xeon Platinum 8488C).", "Our DFT code, HSE06 single point with band energies (10 atoms, 98 k-points, bands at 3 k-points): 84 s on 16 vCPUs (AMD EPYC).", "Our DFT code, r²SCAN single point with band energies (10 atoms, 98 k-points, bands at 4 k-points): 9 s on 4 vCPUs (AMD EPYC).", "Our DFT code, r²SCAN DFPT Γ-point phonons, permittivity and Born charges with their ground state (10 atoms, 128 k-points, further k-points of its own for the field's response): 95 s on 16 vCPUs (Intel Xeon).", "pydefect, finite-size charge corrections, 31 runs: 2 to 4 s each on 4 vCPUs, summing to 72 s.", "Its runs, timed or not, include those on the perfect crystal, and the semilocal search for the defect's structures."]}}